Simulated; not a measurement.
{"material": "amorphous BTmO₃ on GaN", "family": "amorphous insulators on GaN and silicon carbide", "design": {"channel": "GaN", "host": "B", "guest": "Tm", "share": 0.5, "nitrogen": 0}, "what": "one cell of amorphous BTmO₃", "formula": "Tm22B22O66", "method": "Quenched from the melt with the learned potential PET-MAD, which also gave the vibrations, and relaxed with its cell in r²SCAN (our DFT code). The gap with vibrations is from one snapshot, so its difference from the gap at rest is noisy. A gap is at Γ. It passes over one filled level for every 20 anions, and up to as many empty ones that are spread over fewer than ten atoms. The optical permittivity is from r²SCAN in VASP.", "check_against_measurements": {"summary": "Barriers for holes were compared with 18 photoemission values from three groups, mostly of simple oxides on GaN. A change of insulator within one group's values was 0.63 eV off, against 1.03 eV for predicting no change, but among the metal oxides alone it was hardly better than predicting no change. Barriers for electrons failed the same check (1.6 eV off, no better than no change), and oxynitrides, the interface's own dipole and the other properties are unchecked.", "properties": {"barrier for holes": {"bar": "missed, with an error in a change of 0.63 eV, where 0.5 was allowed and predicting no change gives 1.03", "least_change_taken_as_resolved": "0.65 eV"}}, "failed": {"barrier for electrons": "an error in a change of 1.63 eV, against a bar of 0.50 and 1.60 for predicting no change"}}, "known_limit": "Against 12 measured cases on GaN and SiC, ten of this method's conduction edges were within about 0.8 eV, as often high as low. MgO's was about 3 eV too low, and that of an oxide of Al and Ti 1.5 eV too high. So a change in the barrier for electrons between insulators was no better than predicting none. Where our DFT code holds a lanthanide's 4f shell in the core, it uses pslibrary's PAW files with an added f projector. That projector was set by agreement with VASP, so a repeat in VASP isn't wholly independent.", "caveats": ["The learned potential treated Tm as Lu. DFT has Tm with its 4f shell in the core, so the edges leave out any 4f levels.", "By our own rule, a cell is partly crystallised if its cations' strongest Bragg peak is over half a perfect crystal's. Glassy ones have 0.15 to 0.4 of it, and some lie between.", "The hybrid's gaps of these glasses can miss those of real films by about 2 eV either way. Silica's is 9.9 eV against a measured 8.9 (Afanas'ev and Stesmans, 2000), and MgO's barriers on GaN are 2.3 eV for holes and 0.1 for electrons, against a measured 1.2 and 2.8 (Supardan and colleagues, 2019)."], "quench_ps": 15.0, "partly_crystallised": false, "density_g_cm3": 6.468, "optical_permittivity_zz": 3.109, "gap_ev": {"r2scan": 5.19, "hse06": 6.27, "dielectric_dependent_pbe0": 7.698, "dielectric_dependent_pbe0_with_vibrations": 7.521}, "cations": {"B": {"anions_around": 3.0, "median_bond_angstrom": 1.373}, "Tm": {"anions_around": 7.227, "median_bond_angstrom": 2.303}}, "largest_force_left_ev_angstrom": 0.033, "structure_from_learned_potential": {"lattice_angstrom": [[10.884, 0.0, 0.0], [0.0, 10.884, 0.0], [0.0, 0.0, 10.884]], "sites_fractional": [["O", 0.8582, 0.215, 0.2027], ["B", 0.1353, 0.7286, 0.7315], ["O", 0.0044, 0.406, 0.2243], ["O", 0.0521, 0.8059, 0.7853], ["B", 0.7429, 0.578, 0.1386], ["O", 0.5432, 0.0622, 0.1368], ["B", 0.9562, 0.5151, 0.1904], ["O", 0.2854, 0.1387, 0.2601], ["O", 0.4571, 0.7189, 0.4335], ["Tm", 0.0875, 0.2655, 0.7544], ["O", 0.4944, 0.3385, 0.8476], ["Tm", 0.1917, 0.5036, 0.2389], ["O", 0.7884, 0.6507, 0.0426], ["Tm", 0.4287, 0.885, 0.6976], ["O", 0.1089, 0.551, 0.4187], ["O", 0.2391, 0.345, 0.1308], ["O", 0.7284, 0.1197, 0.6679], ["Tm", 0.4702, 0.8905, 0.9936], ["B", 0.5331, 0.6771, 0.5236], ["O", 0.3264, 0.2751, 0.6291], ["O", 0.2357, 0.6222, 0.9199], ["B", 0.9948, 0.5938, 0.4522], ["B", 0.7698, 0.8993, 0.2723], ["O", 0.6061, 0.5697, 0.7886], ["Tm", 0.7501, 0.516, 0.644], ["O", 0.9593, 0.3089, 0.8932], ["O", 0.0169, 0.256, 0.4154], ["O", 0.6246, 0.7976, 0.0738], ["B", 0.1853, 0.5416, 0.8364], ["Tm", 0.7924, 0.7685, 0.4819], ["O", 0.1044, 0.6016, 0.7553], ["O", 0.5654, 0.9676, 0.8311], ["Tm", 0.9515, 0.0848, 0.5252], ["O", 0.7544, 0.2944, 0.7879], ["O", 0.4083, 0.1238, 0.9339], ["Tm", 0.5947, 0.4542, 0.9607], ["O", 0.6228, 0.5589, 0.1521], ["Tm", 0.576, 0.1694, 0.8088], ["O", 0.7996, 0.0078, 0.2075], ["B", 0.1822, 0.0127, 0.5782], ["O", 0.6771, 0.8942, 0.3549], ["B", 0.8155, 0.1177, 0.2677], ["Tm", 0.3339, 0.319, 0.9579], ["O", 0.6561, 0.1701, 0.995], ["O", 0.2006, 0.4186, 0.8335], ["O", 0.4814, 0.305, 0.4798], ["O", 0.7828, 0.3905, 0.9865], ["Tm", 0.0709, 0.9806, 0.873], ["B", 0.3033, 0.0768, 0.8884], ["O", 0.6959, 0.3575, 0.5273], ["O", 0.9152, 0.2362, 0.6504], ["O", 0.3035, 0.9829, 0.5697], ["O", 0.815, 0.7086, 0.6814], ["B", 0.5226, 0.6592, 0.7634], ["Tm", 0.8322, 0.3567, 0.3571], ["O", 0.2043, 0.1567, 0.8789], ["O", 0.4322, 0.9, 0.2146], ["O", 0.4739, 0.7416, 0.8426], ["O", 0.0408, 0.1014, 0.058], ["O", 0.8667, 0.4906, 0.804], ["O", 0.1116, 0.0646, 0.6727], ["O", 0.3657, 0.716, 0.0673], ["Tm", 0.6358, 0.0383, 0.4924], ["B", 0.0552, 0.9906, 0.1188], ["O", 0.982, 0.7189, 0.4474], ["O", 0.8892, 0.0429, 0.8525], ["B", 0.5655, 0.1754, 0.0804], ["Tm", 0.9089, 0.6753, 0.8457], ["B", 0.6036, 0.3369, 0.446], ["O", 0.8954, 0.5183, 0.4804], ["O", 0.8379, 0.938, 0.5589], ["O", 0.4042, 0.5104, 0.002], ["O", 0.2247, 0.7724, 0.3286], ["O", 0.2107, 0.3386, 0.3694], ["O", 0.6241, 0.3391, 0.3247], ["B", 0.8517, 0.3845, 0.8777], ["Tm", 0.1133, 0.2154, 0.2209], ["B", 0.8024, 0.2168, 0.701], ["Tm", 0.4031, 0.3065, 0.2771], ["O", 0.501, 0.2814, 0.1027], ["O", 0.1185, 0.9986, 0.4698], ["O", 0.6015, 0.8866, 0.6033], ["Tm", 0.2696, 0.6595, 0.4904], ["O", 0.0304, 0.6105, 0.1587], ["O", 0.4954, 0.139, 0.6222], ["O", 0.7786, 0.8129, 0.9121], ["O", 0.6454, 0.6279, 0.5043], ["O", 0.0517, 0.8822, 0.0572], ["B", 0.2682, 0.3832, 0.591], ["B", 0.3408, 0.6172, 0.9942], ["B", 0.119, 0.3209, 0.4517], ["Tm", 0.8533, 0.1787, 0.9989], ["O", 0.0794, 0.9935, 0.2423], ["O", 0.8458, 0.8021, 0.2686], ["O", 0.2935, 0.9534, 0.8648], ["O", 0.4898, 0.0595, 0.3543], ["O", 0.7969, 0.1353, 0.3921], ["O", 0.8291, 0.5226, 0.2145], ["B", 0.4931, 0.0078, 0.2406], ["B", 0.7241, 0.7612, 0.0114], ["O", 0.3159, 0.4903, 0.5753], ["O", 0.1388, 0.3529, 0.5746], ["B", 0.4365, 0.2378, 0.5809], ["Tm", 0.749, 0.9222, 0.7462], ["Tm", 0.2837, 0.9676, 0.3532], ["Tm", 0.0433, 0.7891, 0.2549], ["O", 0.4783, 0.6799, 0.6415], ["Tm", 0.4785, 0.6819, 0.2296], ["O", 0.2293, 0.7581, 0.6585], ["O", 0.3768, 0.5213, 0.2853]]}, "structure_after_r2scan": {"lattice_angstrom": [[10.874, 0.025, 0.132], [0.025, 10.869, -0.04], [0.132, -0.04, 10.885]], "sites_fractional": [["O", 0.8597, 0.21, 0.2039], ["B", 0.1404, 0.7296, 0.7281], ["O", 0.0017, 0.4063, 0.2232], ["O", 0.0567, 0.8092, 0.7807], ["B", 0.7419, 0.5768, 0.1355], ["O", 0.5482, 0.0681, 0.1358], ["B", 0.9549, 0.5162, 0.1897], ["O", 0.2885, 0.1387, 0.2595], ["O", 0.4648, 0.7085, 0.4369], ["Tm", 0.0862, 0.2669, 0.7534], ["O", 0.4849, 0.3347, 0.8437], ["Tm", 0.1909, 0.501, 0.2333], ["O", 0.7881, 0.6516, 0.0408], ["Tm", 0.4243, 0.8785, 0.6968], ["O", 0.1101, 0.5492, 0.4154], ["O", 0.2371, 0.3403, 0.1321], ["O", 0.7349, 0.1193, 0.6655], ["Tm", 0.468, 0.8912, 0.9931], ["B", 0.537, 0.6668, 0.5294], ["O", 0.3204, 0.2716, 0.6243], ["O", 0.2393, 0.6234, 0.916], ["B", 0.9969, 0.5947, 0.4521], ["B", 0.7715, 0.8932, 0.2743], ["O", 0.6076, 0.5664, 0.794], ["Tm", 0.7543, 0.5037, 0.654], ["O", 0.9647, 0.3105, 0.904], ["O", 0.0105, 0.2606, 0.4176], ["O", 0.6205, 0.7962, 0.0762], ["B", 0.1876, 0.543, 0.8339], ["Tm", 0.7938, 0.7604, 0.4848], ["O", 0.1093, 0.6037, 0.7532], ["O", 0.5636, 0.9666, 0.8292], ["Tm", 0.943, 0.0903, 0.5352], ["O", 0.7247, 0.3125, 0.7647], ["O", 0.4052, 0.1201, 0.9394], ["Tm", 0.5931, 0.4408, 0.9583], ["O", 0.6214, 0.5567, 0.1493], ["Tm", 0.5718, 0.1685, 0.8029], ["O", 0.7994, 0.0029, 0.2097], ["B", 0.1798, 0.0217, 0.577], ["O", 0.6766, 0.8855, 0.3563], ["B", 0.8163, 0.1128, 0.2696], ["Tm", 0.3274, 0.3176, 0.9569], ["O", 0.6548, 0.1803, 0.9879], ["O", 0.198, 0.4192, 0.8328], ["O", 0.4804, 0.3078, 0.4794], ["O", 0.7884, 0.3923, 0.9969], ["Tm", 0.0727, 0.9826, 0.8721], ["B", 0.3024, 0.0759, 0.8888], ["O", 0.6962, 0.3599, 0.518], ["O", 0.9101, 0.2507, 0.6564], ["O", 0.2994, 0.9834, 0.5709], ["O", 0.8157, 0.7062, 0.6873], ["B", 0.5245, 0.6557, 0.7681], ["Tm", 0.8315, 0.3577, 0.3531], ["O", 0.2046, 0.1577, 0.8761], ["O", 0.4348, 0.9041, 0.2112], ["O", 0.475, 0.7409, 0.8463], ["O", 0.0407, 0.0977, 0.0567], ["O", 0.8789, 0.4937, 0.8193], ["O", 0.1072, 0.0696, 0.6745], ["O", 0.3631, 0.7161, 0.0676], ["Tm", 0.6365, 0.0341, 0.4919], ["B", 0.0568, 0.9871, 0.1168], ["O", 0.9872, 0.7203, 0.4483], ["O", 0.8904, 0.0456, 0.8518], ["B", 0.5642, 0.1799, 0.0768], ["Tm", 0.912, 0.6827, 0.8478], ["B", 0.6028, 0.3364, 0.4409], ["O", 0.8956, 0.522, 0.481], ["O", 0.8379, 0.9334, 0.5572], ["O", 0.4033, 0.5094, 0.0011], ["O", 0.2314, 0.7746, 0.3282], ["O", 0.2071, 0.3369, 0.3682], ["O", 0.6224, 0.3332, 0.3187], ["B", 0.8745, 0.4016, 0.9051], ["Tm", 0.1132, 0.2103, 0.2245], ["B", 0.7912, 0.2302, 0.6963], ["Tm", 0.4025, 0.307, 0.2783], ["O", 0.497, 0.2849, 0.0989], ["O", 0.1186, 0.0191, 0.4675], ["O", 0.601, 0.884, 0.6041], ["Tm", 0.2734, 0.6536, 0.4838], ["O", 0.0308, 0.6103, 0.1571], ["O", 0.4956, 0.1405, 0.6182], ["O", 0.7778, 0.8192, 0.9164], ["O", 0.6502, 0.6175, 0.5141], ["O", 0.0534, 0.8784, 0.0548], ["B", 0.2644, 0.3816, 0.5893], ["B", 0.3414, 0.6175, 0.9923], ["B", 0.1137, 0.3234, 0.4519], ["Tm", 0.8532, 0.1763, 0.0012], ["O", 0.0841, 0.9911, 0.2393], ["O", 0.8513, 0.7984, 0.2697], ["O", 0.292, 0.9528, 0.8619], ["O", 0.4928, 0.0593, 0.3539], ["O", 0.7967, 0.1319, 0.3938], ["O", 0.8271, 0.5252, 0.2139], ["B", 0.4959, 0.0115, 0.2382], ["B", 0.7224, 0.7619, 0.013], ["O", 0.3139, 0.4882, 0.5759], ["O", 0.1345, 0.3549, 0.5746], ["B", 0.4343, 0.2385, 0.5781], ["Tm", 0.747, 0.9193, 0.7459], ["Tm", 0.2863, 0.97, 0.3551], ["Tm", 0.0492, 0.7883, 0.2548], ["O", 0.4801, 0.6742, 0.6472], ["Tm", 0.4775, 0.6834, 0.2279], ["O", 0.2369, 0.7562, 0.6549], ["O", 0.3727, 0.5225, 0.2867]]}, "run_times": ["r²SCAN and HSE06 on the channel's crystal in our DFT code (4 atoms): 11 s on 16 vCPUs (Intel Xeon).", "melt, quench and vibrations of the glass with PET-MAD, 6 runs (110 atoms): 1,447 to 2,064 s each on 4 vCPUs (AMD EPYC, Intel Xeon).", "r²SCAN relaxation of the glass in our DFT code, 6 runs (110 atoms): 179 to 534 s each on 16 vCPUs (AMD EPYC).", "levels of the glass in our DFT code, once with HSE06 and twice with dielectric-dependent PBE0, 6 runs (110 atoms): 210 to 608 s each on 16 vCPUs (AMD EPYC, Intel Xeon).", "melt and quench of the insulator on the channel with PET-MAD, 10 runs (297 atoms): 772 to 1,518 s each on 16 vCPUs (AMD EPYC, Intel Xeon).", "r²SCAN relaxation of the stack in our DFT code, 10 runs (387 atoms): 386 to 984 s each on 16 vCPUs (AMD EPYC, Intel Xeon)."]}